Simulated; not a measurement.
{"formula": "SrAu2SnSe4", "space_group": "I222", "property": "Pockels effect", "method": {"name": "r²SCAN perturbation theory for χ⁽²⁾, the Raman tensors and the Born charges, and r²SCAN+rVV10 finite displacements for the vibrations at Γ, in a clamped cell at 0 K and at low optical frequency", "program": "The DFT code, with our own scripts for combining those by Veithen, Gonze and Ghosez's formula", "known_error": "In our tests on three crystals whose gaps in r²SCAN are under 1.5 eV, CdSe's r was 0.9 times the measured one, GaAs's 1.4 times, and CuCl's had the wrong sign."}, "notes": ["r is in Voigt's notation, with x, y and z along a, b and c. Symmetry gives the entries that aren't listed, and all change sign in the inverted crystal.", "Each largest value is over all polarisations of the light and directions of the field. The field's sense, which isn't given, is the one that makes r positive, and its parts' signs follow that.", "A field E changes the refractive index n by −n³rE/2.", "A direction in square brackets is a lattice vector's.", "The values leave out spin–orbit coupling."], "caution": "The crystal's structure or ground state is in some doubt; see the notes after the results.", "structure": {"cell": {"a": 6.806, "b": 7.849, "c": 8.288}, "sites": [["Sr", "2a", 0, 0, 0], ["Au", "4h", 0.5, 0.3105, 0], ["Sn", "2d", 0, 0.5, 0], ["Se", "8k", 0.2136, 0.3077, 0.1776]], "relaxed_in": "r²SCAN+rVV10", "starting_structure": "a calculated one, made by putting other elements into a structure from the Materials Project or the Crystallography Open Database and relaxing it with the learned potential PET-OMat"}, "values": {"largest_r_pm_per_V": 2.89, "largest_n3r_pm_per_V": 51.9, "largest_n3r_over_the_permittivity_along_the_field_pm_per_V": 3.98, "of_the_largest_r": {"light_polarised": "along [011]", "field": "along a", "electrons_part_pm_per_V": 1.81, "ions_part_pm_per_V": 1.07, "clamped_permittivity_along_the_field": 15.3, "vibrations_that_give_most": [{"frequency_cm-1": 32, "part_pm_per_V": 0.82, "kinetic_energy": "61% on Sr and 29% on Se"}, {"frequency_cm-1": 230, "part_pm_per_V": -0.46, "kinetic_energy": "63% on Se, 21% on Sn and 16% on Au"}, {"frequency_cm-1": 103, "part_pm_per_V": 0.3, "kinetic_energy": "72% on Se and 26% on Sr"}]}, "of_the_largest_n3r_over_the_permittivity": {"light_polarised": "at θ = 48° from z and φ = 0° from x", "field": "along b", "refractive_index": 2.88, "r_pm_per_V": 1.55, "electrons_part_pm_per_V": 1.24, "ions_part_pm_per_V": 0.31, "clamped_permittivity_along_the_field": 9.33, "vibrations_that_give_most": [{"frequency_cm-1": 138, "part_pm_per_V": 0.67, "kinetic_energy": "51% on Sr and 47% on Se"}, {"frequency_cm-1": 57, "part_pm_per_V": -0.4, "kinetic_energy": "56% on Au, 19% on Se, 13% on Sr and 11% on Sn"}]}, "r_pm_per_V": {"r41": 2.89, "r52": 1.56, "r63": 1.38}, "electrons_parts_pm_per_V": {"r41": 1.81, "r52": 1.25, "r63": 1.57}, "ions_parts_pm_per_V": {"r41": 1.07, "r52": 0.32, "r63": -0.19}, "refractive_indices_for_light_polarised": {"along a": 2.978, "along b": 2.469, "along c": 2.77}}, "ground_state": {"method": "r²SCAN+rVV10", "program": "dft", "energy_above_hull_meV_per_atom": 54, "magnetic_order": "none"}, "notes_on_the_results": {"notes": ["The electrons' response keeps r²SCAN's own gap, which is about 0.9 eV on its k-mesh, though a mesh can miss the band edges. The cell is clamped, as above its acoustic resonances, so the part that a piezoelectric strain adds is left out.", "The product n³r is largest for about the same light and field as r.", "The remaining notes are on the crystal's structure and ground state.", "At its size, the gap in r²SCAN+rVV10 is typically 20 to 40% too narrow, by our tests, and can be under half the real one."]}, "run_times": {"this_property": ["r²SCAN DFPT Raman tensors and χ⁽²⁾ with their ground state (8 atoms, 4×4×4 k-mesh, 8×8×8 k-mesh for the density and further k-points of its own for the field's response): 5.6 min on 16 vCPUs (AMD EPYC).", "r²SCAN+rVV10 finite-difference Γ-point phonons with their ground state, 2 runs (8 atoms): 74 s (108 k-points) and 3.5 min (384 k-points) on 16 vCPUs (AMD EPYC).", "r²SCAN DFPT permittivity and Born charges with their ground state (8 atoms, 108 k-points, further k-points of its own for the field's response): 51 s on 16 vCPUs (AMD EPYC).", "Together these used 3.0 vCPU-hours."]}}